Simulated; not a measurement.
{"material": "monolayer MoS₂ on Mg(0001)", "family": "contacts to monolayer semiconductors", "design": {"channel": "MoS2", "contact": "Mg", "face": null}, "system": "monolayer MoS₂ on Mg(0001)", "channel": "MoS₂", "contact": "Mg", "contact_structure": "hcp", "contact_face": "(0001)", "method": "One unstrained sheet on a slab of the contact, relaxed in r²SCAN+rVV10 by our DFT code, with 0.1 eV of Gaussian smearing, from a structure that the learned potential PET-MAD had chosen and relaxed. The free sheet's HSE06 band edges, with spin–orbit shifts from r²SCAN in VASP, are placed by the electrostatic potential at the sheet's innermost atoms. The values are the cells' weighted mean.", "check_against_measurements": {"summary": "Against published spectra of 18 monolayers on clean conductors (such as those of Bruix et al.), hole barriers were 0.20 eV off (root mean square, and 0.64 at worst), and the change from one channel to another 0.13 eV off, while three monolayer transistors' electron barriers (Xing et al. and Liu et al.) were 0.16 to 0.63 eV under the calculated ones. The change from one contact to another is much less sure: in those spectra it was 0.23 eV off, no better than predicting no change (0.20), and in devices, mostly of thicker flakes that were calculated as one sheet, it was 0.34 eV off against 0.42, a gain that rests on one laboratory's series, with only 5 of 14 large calculated changes measured at half their size or more. One more measured contact gave no result, as its relaxation didn't settle. A later comparison, with one spectrum each of MoSSe, WSSe, PtTe₂, phosphorene, arsenene and PbI₂ (such as that of Sakano et al.), was worse: their hole barriers were 0.38 eV off (0.73 for phosphorene), and a change of channel 0.41 eV, against 0.73 for predicting none. Beyond those, only the dichalcogenides of Mo and W, PtSe₂, InSe and GaSe were compared. The other properties, the metallic compounds and most of the other contacts weren't.", "properties": {"electron barrier": {"bar": "missed, with an error of 0.23 eV in a change of contact in spectra, against 0.20 for predicting no change, though it met the bar in devices and, over all the spectra, for a change of channel", "least_change_taken_as_resolved": "0.45 eV"}, "hole barrier": {"bar": "missed, with an error of 0.23 eV in a change of contact in spectra, against 0.20 for predicting no change, though it met the bar in devices and, over all the spectra, for a change of channel", "least_change_taken_as_resolved": "0.45 eV"}}, "failed": {"a barrier's change between two contacts, against spectra": "an error in a change of 0.23 eV, against a bar of 0.40 and 0.20 for predicting no change, though it beat that against devices"}}, "limits": "This is an ideal, clean and static contact to an undoped sheet, unlike a metal that is evaporated straight onto one. The free sheet's edges are moved rigidly, which leaves out the contact's screening of the gap and the mixing of their states. Barriers read from transistors can be far lower. Only Fe, Co and Ni have spin, and no charge density wave is looked for. The sheet can shift one thin slab's work function by up to about 0.3 eV.", "definitions": "The electron barrier is the sheet's conduction edge less the Fermi level, and the hole barrier the Fermi level less its valence edge. The spacing is between the two facing planes of atoms. The work of separation parts the two without letting either relax.", "free_sheet": {"lattice_A": [3.172, 3.172], "ionisation_energy_eV": 6.305, "electron_affinity_eV": 4.228}, "values": {"electron_barrier_eV": 0.401, "hole_barrier_eV": 1.676, "work_function_of_slab_underside_eV": 3.953, "vacuum_level_change_on_adding_sheet_eV": 0.702, "rigid_work_of_separation_J_per_m2": 0.646, "spacing_between_outer_planes_A": 2.654}, "cells": [{"contact_thickness": "4 planes", "contact_strains": [-0.0004, -0.0004], "area_A2": 8.72, "weight": 0.5, "values": {"electron_barrier_eV": 0.389, "hole_barrier_eV": 1.688, "work_function_of_slab_underside_eV": 3.956, "vacuum_level_change_on_adding_sheet_eV": 0.683, "rigid_work_of_separation_J_per_m2": 0.644, "spacing_between_outer_planes_A": 2.649}, "largest_force_eV_per_A": 0.004, "structure_from_learned_potential": {"cell_A": [[3.172, 0.0, 0.0], [-1.586, 2.747, 0.0], [0.0, 0.0, 27.524]], "symbols": ["Mo", "S", "S", "Mg", "Mg", "Mg", "Mg"], "positions_A": [[1.588, 0.92, 18.95], [1.588, 2.751, 20.524], [1.589, 2.752, 17.402], [0.006, 0.002, 14.771], [0.0, 1.832, 12.216], [0.0, 0.0, 9.618], [0.0, 1.832, 7.0]]}, "structure_after_dft": {"cell_A": [[3.172, 0.0, 0.0], [-1.586, 2.747, 0.0], [0.0, 0.0, 27.524]], "symbols": ["Mo", "S", "S", "Mg", "Mg", "Mg", "Mg"], "positions_A": [[1.59, 0.92, 18.994], [1.59, 2.752, 20.548], [1.59, 2.752, 17.413], [0.001, 0.001, 14.765], [0.0, 1.832, 12.168], [0.0, 0.0, 9.616], [0.0, 1.832, 6.991]]}}, {"contact_thickness": "5 planes", "contact_strains": [-0.0004, -0.0004], "area_A2": 8.72, "weight": 0.5, "values": {"electron_barrier_eV": 0.414, "hole_barrier_eV": 1.664, "work_function_of_slab_underside_eV": 3.949, "vacuum_level_change_on_adding_sheet_eV": 0.72, "rigid_work_of_separation_J_per_m2": 0.648, "spacing_between_outer_planes_A": 2.66}, "largest_force_eV_per_A": 0.004, "structure_from_learned_potential": {"cell_A": [[3.172, 0.0, 0.0], [-1.586, 2.747, 0.0], [0.0, 0.0, 30.126]], "symbols": ["Mo", "S", "S", "Mg", "Mg", "Mg", "Mg", "Mg"], "positions_A": [[-1.579, 0.913, 21.551], [-1.579, 2.744, 23.126], [-1.578, 2.745, 20.004], [0.007, 0.001, 17.37], [0.0, 1.832, 14.815], [0.0, 0.0, 12.218], [0.0, 1.832, 9.616], [0.0, 0.0, 7.0]]}, "structure_after_dft": {"cell_A": [[3.172, 0.0, 0.0], [-1.586, 2.747, 0.0], [0.0, 0.0, 30.126]], "symbols": ["Mo", "S", "S", "Mg", "Mg", "Mg", "Mg", "Mg"], "positions_A": [[-1.579, 0.915, 21.604], [-1.579, 2.747, 23.158], [-1.579, 2.747, 20.024], [0.002, -0.0, 17.364], [0.0, 1.832, 14.756], [0.0, 0.0, 12.186], [0.0, 1.832, 9.619], [0.0, 0.0, 6.999]]}}], "run_times": ["starting structure from the learned potential PET-MAD, 2 runs (7 to 8 atoms): 18 s each on 16 vCPUs (AMD EPYC).", "r²SCAN+rVV10 relaxation in our DFT code, 2 runs (7 to 8 atoms): 31 to 38 s each on 16 vCPUs (AMD EPYC, Intel Xeon).", "r²SCAN+rVV10 single point in our DFT code, 2 runs (7 to 8 atoms): 13 to 14 s each on 16 vCPUs (AMD EPYC, Intel Xeon).", "r²SCAN+rVV10 single points on the whole and its two parts in our DFT code, 2 runs (7 to 8 atoms): 15 to 17 s each on 16 vCPUs (AMD EPYC)."]}